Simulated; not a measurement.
{"series": "Capture at the (-1/-2) level of Be on a cation's site, in several hosts", "what_changes": "the host", "about": "These values are gathered from the members' own records, and the series may have further members that aren't given here. A pair of members is compared in the methods that have both. The methods disagree on it if two put it in opposite orders, each by more than any stated margin, and it's otherwise too close to tell if one is within that margin. Signs are counted likewise. A percentage is null where the mean size is within the margin. Agreement between methods doesn't show that they're right.", "quantities": [{"quantity": "the level above the valence band, in eV", "methods_and_checks": ["DFT, in supercells of 120 to 224 sites, with the screened hybrid HSE06, r²SCAN with 1/ε∞ of exact exchange (DD-r²SCAN), the middle-range hybrid HISS and plain r²SCAN. Each has its own band edges and its own curves, along the line between the two charges' minima. A small v is a vacancy. HSE06's levels passed their lab check, missing 55 measured ones, mostly in Si, Ge and GaN, by 0.13 eV on average (10% of the gap), while HISS's and r²SCAN's failed it. HSE06's differences within a host missed by 0.14 eV, nearly their own mean size, its only three in oxides were about 0.4 eV too shallow, and no gate oxide or silicon nitride was checked."], "members": [{"member": "Be_Zr in monoclinic ZrO₂", "note": "-1 is never the stable charge. Its own record has further notes. In Be_Zr(-1), Be has left its site. In Be_Zr(-2), Be has left its site.", "HISS": 1.47, "r²SCAN": 0.31}, {"member": "Be_Hf in monoclinic HfO₂", "note": "-1 is never the stable charge. Its own record has further notes. In Be_Hf(-1), Be has left its site. In Be_Hf(-2), Be has left its site.", "DD-r²SCAN": 1.43, "HISS": 1.47, "r²SCAN": 0.31}, {"member": "Be_Si in α-quartz SiO₂", "note": "Its own record has further notes.", "HISS": 4.01}]}, {"quantity": "the mean of the two charges' relaxation energies, in eV", "methods_and_checks": ["DFT, in supercells of 120 to 224 sites, with the screened hybrid HSE06, r²SCAN with 1/ε∞ of exact exchange (DD-r²SCAN), the middle-range hybrid HISS and plain r²SCAN. Each has its own band edges and its own curves, along the line between the two charges' minima. A small v is a vacancy. These missed their lab check: 20 in HSE06, mostly in GaN, were too large by 0.17 eV on average (53% of their mean), as an offset and not a factor, though changes within a host were good to 28%."], "members": [{"member": "Be_Zr in monoclinic ZrO₂", "note": "-1 is never the stable charge. Its own record has further notes. In Be_Zr(-1), Be has left its site. In Be_Zr(-2), Be has left its site. HSE06's, DD-r²SCAN's and r²SCAN's rest on an extended curve.", "DD-r²SCAN": 1.37, "HISS": 1.47}, {"member": "Be_Hf in monoclinic HfO₂", "note": "-1 is never the stable charge. Its own record has further notes. In Be_Hf(-1), Be has left its site. In Be_Hf(-2), Be has left its site. HSE06's, DD-r²SCAN's and r²SCAN's rest on an extended curve.", "DD-r²SCAN": 1.37, "HISS": 1.45}, {"member": "Be_Si in α-quartz SiO₂", "note": "Its own record has further notes.", "HISS": 1.59}]}, {"quantity": "the classical barrier to capturing an electron, in eV, where the level is in the gap and the curves give one under 2.5", "methods_and_checks": ["DFT, in supercells of 120 to 224 sites, with the screened hybrid HSE06, r²SCAN with 1/ε∞ of exact exchange (DD-r²SCAN), the middle-range hybrid HISS and plain r²SCAN. Each has its own band edges and its own curves, along the line between the two charges' minima. A small v is a vacancy. These missed their lab check: half of 16 in HSE06 were 0.12 to 2.3 eV where the measured activation energy is under 0.09, so a high one doesn't show that the real capture is slow."], "members": [{"member": "Be_Zr in monoclinic ZrO₂", "note": "-1 is never the stable charge. Its own record has further notes. In Be_Zr(-1), Be has left its site. In Be_Zr(-2), Be has left its site."}, {"member": "Be_Hf in monoclinic HfO₂", "note": "-1 is never the stable charge. Its own record has further notes. In Be_Hf(-1), Be has left its site. In Be_Hf(-2), Be has left its site."}, {"member": "Be_Si in α-quartz SiO₂", "note": "Its own record has further notes."}]}, {"quantity": "the classical barrier to capturing a hole, in eV, where the level is in the gap and the curves give one under 2.5", "methods_and_checks": ["DFT, in supercells of 120 to 224 sites, with the screened hybrid HSE06, r²SCAN with 1/ε∞ of exact exchange (DD-r²SCAN), the middle-range hybrid HISS and plain r²SCAN. Each has its own band edges and its own curves, along the line between the two charges' minima. A small v is a vacancy. These missed their lab check: half of 16 in HSE06 were 0.12 to 2.3 eV where the measured activation energy is under 0.09, so a high one doesn't show that the real capture is slow."], "members": [{"member": "Be_Zr in monoclinic ZrO₂", "note": "-1 is never the stable charge. Its own record has further notes. In Be_Zr(-1), Be has left its site. In Be_Zr(-2), Be has left its site. HSE06's, DD-r²SCAN's, HISS's and r²SCAN's rest on an extended curve.", "DD-r²SCAN": 0.0, "HISS": 0.0, "r²SCAN": 0.07}, {"member": "Be_Hf in monoclinic HfO₂", "note": "-1 is never the stable charge. Its own record has further notes. In Be_Hf(-1), Be has left its site. In Be_Hf(-2), Be has left its site. HSE06's, DD-r²SCAN's, HISS's and r²SCAN's rest on an extended curve.", "DD-r²SCAN": 0.01, "HISS": 0.0}, {"member": "Be_Si in α-quartz SiO₂", "note": "Its own record has further notes. HSE06's is not found, as the level stops moving. HISS's rests on an extended curve. In HSE06 the carrier moves to other atoms on the way to the valence band, and the curves follow it."}]}]}